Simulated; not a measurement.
{"formula": "CoHC5O4", "space_group": "C2/m", "property": "electric field gradients and quadrupole couplings", "method": {"name": "r²SCAN", "program": "dft", "known_error": "In our tests on 74 crystals, none a known magnet or with a U, 83 quadrupole couplings lay typically 10% from the measured ones, but small ones can be far off, and in four salts with nearly degenerate d orbitals Fe's Mössbauer splittings were mostly 1.6 to 3 times too large."}, "notes": ["The gradients are for atoms at rest. Vzz is the tensor's principal value of largest size. A coupling is the size of eQVzz/h, for the isotope's tabulated quadrupole moment Q (Stone, IAEA, INDC(NDS)-0833, 2021). A site's number counts its element's sites in the structure's order.", "The gradients are those of the magnetic state, whose order, uneven filling of the orbitals or slight distortion can give a site a gradient or an asymmetry that the structure's symmetry forbids. Where it makes a site's atoms differ, the largest is given. An NQR line leaves out the hyperfine field of that order, which would split it.", "Our tests had no ²H. Where water or a CH₃, NH₃ or NH₄ group turns, a measured coupling is an average, and can be far smaller.", "The remaining notes are on the crystal's structure and ground state.", "r²SCAN can choose the wrong magnetic order, or give one to a crystal that really has none."], "caution": "The crystal's structure or ground state is in some doubt; see the notes after the results.", "structure": {"cell": {"a": 6.102, "b": 17.341, "c": 4.578, "beta": 115.74}, "sites": [["Co", "4g", 0, 0.2091, 0], ["H", "4i", 0.1867, 0, 0.4387], ["C", "4i", 0.3257, 0, 0.686], ["C", "8j", 0.0902, 0.4295, 0.1606], ["C", "8j", 0.212, 0.3592, 0.3518], ["O", "8j", 0.206, 0.1353, 0.3463], ["O", "8j", 0.2405, 0.2993, 0.2092]], "relaxed_in": "r²SCAN", "starting_structure": "a measured one from the Crystallography Open Database"}, "values": {"sites": {"Co": {"Vzz_1e21_V_per_m2": -7.36, "asymmetry": 0.63, "Vzz_axis": "at 68° to its shortest bond (to O)", "isotope": "59Co", "quadrupole_coupling_size_MHz": 74.7, "highest_NQR_line_MHz": 15.3}, "H": {"Vzz_1e21_V_per_m2": 2.86, "asymmetry": 0.04, "isotope": "2H", "quadrupole_coupling_size_MHz": 0.197, "highest_NQR_line_MHz": 0.15}, "C1": {"Vzz_1e21_V_per_m2": 3.45, "asymmetry": 0.16}, "C2": {"Vzz_1e21_V_per_m2": 2.43, "asymmetry": 0.46}, "C3": {"Vzz_1e21_V_per_m2": 3.62, "asymmetry": 0.45}, "O1": {"Vzz_1e21_V_per_m2": -12.6, "asymmetry": 0.55, "isotope": "17O", "quadrupole_coupling_size_MHz": 7.77, "highest_NQR_line_MHz": 2.21}, "O2": {"Vzz_1e21_V_per_m2": -15.3, "asymmetry": 0.56, "isotope": "17O", "quadrupole_coupling_size_MHz": 9.46, "highest_NQR_line_MHz": 2.69}}}, "ground_state": {"method": "r²SCAN", "program": "dft", "energy_above_hull_meV_per_atom": 165, "magnetic_order": "ferromagnetic", "kind_of_order_is_decided_in_this_method": false}, "notes_on_the_results": {"notes": ["By Löwdin's projections, Co's d orbitals hold 7.23 electrons, and dxy + dx²−y² − (dxz + dyz)/2 − dz² is −0.32, with z along the axis of Vzz. These counts move charge from anions to cations, so they compare only between sites with like neighbours, and to about 0.03 electron. A positive imbalance makes Vzz more positive, but uneven p orbitals, which aren't counted, often outweigh it.", "The remaining notes are on the crystal's structure and ground state.", "The magnetic order is undecided, since the lowest states are too close to rank with confidence.", "The gap depends on the order: in r²SCAN and on the same k-points, another state, with opposed spins and no net moment, has a gap that is 0.14 eV wider.", "Without a U, the gap in r²SCAN of a compound with moments on an open d shell can be several times too narrow."]}, "run_times": {"this_property": ["r²SCAN single point with electric field gradients (22 atoms, 192 k-points, spin-polarised): 28 s on 16 vCPUs (AMD EPYC).", "r²SCAN single point (22 atoms, 192 k-points, spin-polarised): 40 s on 16 vCPUs (AMD EPYC).", "Together these used 18 vCPU-minutes."]}}